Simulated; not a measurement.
{"formula": "AuInGa3", "space_group": "P2_1/m", "property": "orbital make-up of the electronic states", "method": {"name": "r²SCAN, with Löwdin's projections of the states", "program": "our DFT code", "known_error": "In our tests on 61 crystals, our DFT code and VASP agreed within 0.05 eV on a centre and 1 point on a share nine times in ten, but another choice of orbitals often changes a share by 10 to 60% of itself, and typically moves a centre by 0.1 eV, or by 0.3 for an early metal's d and 0.7 for a metal's p."}, "notes": ["Our DFT code projects the states on free atoms' orbitals, made orthogonal by Löwdin's method, and our own script averages over energy, so counts and shares are approximate.", "A shell's centre is the mean energy of the middle 80% of its filled states, over all its element's atoms, and its marks are the means around their 10% and 90% points. Its count includes its share of the bonds, so a formally empty shell has one too.", "Energies are from the Fermi level, and states are counted down to −12 eV, or −17 for In 5s, In 5p, Ga 4s and Ga 4p. A shell may have gaps between its marks, so its centre is a mean and needn't be a level. Weight in a distant band can pull a mark far out, and the centre too.", "Densities of states are of both spins, and are converged to about 5%, except beside narrow peaks and in dips. Those at the Fermi level are averaged over about 0.1 eV, so beside a steep edge they take in its tail.", "The rest of the states lies in shells that aren't named, such as most elements' outer s, or in no orbital, as between the atoms. Most metals' empty p shells aren't projected on, so their neighbours' counts and shares take in part of that weight.", "These states are calculated without spin–orbit coupling, which would split Au 5d and In 5p."], "structure": {"cell": {"a": 6.848, "b": 4.411, "c": 6.745, "beta": 90.33}, "sites": [["Au", "2e", 0.2479, 0.25, 0.1158], ["In", "2e", 0.6254, 0.25, 0.3878], ["Ga", "2e", 0.1128, 0.25, 0.4796], ["Ga", "2e", 0.5315, 0.25, 0.8524], ["Ga", "2e", 0.9659, 0.25, 0.8488]], "relaxed_in": "r²SCAN", "starting_structure": "a calculated one from the Alexandria database"}, "values": {"filled_shells": {"Au 5d": {"electrons_per_atom": 9.5, "centre_eV": -5.52, "lower_mark_eV": -6.8, "upper_mark_eV": -4.0}, "In 5s": {"electrons_per_atom": 1.2, "centre_eV": -4.58, "lower_mark_eV": -8.8, "upper_mark_eV": -1.1}, "In 5p": {"electrons_per_atom": 1.6, "centre_eV": -4.03, "lower_mark_eV": -9.0, "upper_mark_eV": -0.6}, "Ga 4s": {"electrons_per_atom": 1.3, "centre_eV": -5.92, "lower_mark_eV": -9.7, "upper_mark_eV": -1.3}, "Ga 4p": {"electrons_per_atom": 2.0, "centre_eV": -3.93, "lower_mark_eV": -8.4, "upper_mark_eV": -0.7}}, "states_at_the_fermi_level_per_eV_per_atom": 0.35, "mean_states_per_eV_per_atom_in_ranges_from_the_fermi_level": {"−1.5 to 0 eV": 0.37, "−0.3 to 0 eV": 0.34, "0 to 0.3 eV": 0.3, "0 to 1.5 eV": 0.37}, "shares_at_the_fermi_level_percent": {"Ga 4p": 49, "Ga 4s": 19, "In 5p": 16, "In 5s": 6, "Au 5d": 5, "the rest": 6}, "states_at_the_fermi_level_per_eV_per_atom_of_its_element": {"Au 5d": 0.095, "In 5s": 0.1, "In 5p": 0.28, "Ga 4s": 0.11, "Ga 4p": 0.29}}, "ground_state": {"method": "r²SCAN", "program": "our DFT code", "energy_above_hull_meV_per_atom": 114, "magnetic_order": "none"}, "notes_on_the_results": {"notes": ["Within 1.5 eV of the Fermi level the density of states, per eV and atom and averaged over about 0.1 eV, is highest (0.43) at +1.20 eV. Within 1.5 eV of the Fermi level it is lowest (0.29) at +0.25 eV."]}, "run_times": {"this_property": ["Our DFT code, r²SCAN single point with density of states (10 atoms, 240 k-points, 1,500-point k-mesh for the density of states): 39 s on 16 vCPUs (AMD EPYC)."]}}